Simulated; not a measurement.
{"formula": "CaAl9ZrO15(BO3)", "space_group": "P6_3/m", "property": "Bader charges", "method": {"name": "r²SCAN, with Bader's analysis of the density", "program": "our DFT code", "known_error": "In our tests on over 100 crystals, our DFT code's and VASP's mean charges of an element differed by 0.01 e in the median, and by about 0.3 e at most, in perchlorates, where our DFT code's match a calculation with all the electrons."}, "notes": ["Sites are numbered by element in the order of the structure's list, and are given only where an element's atoms differ by 0.05 e or more.", "A Bader charge is not an oxidation state: in a salt it's usually smaller, and in an alloy it also counts how the atoms share the space.", "Our own script averages the atoms' charges, and gives any maximum of the density on a bond between two like atoms of a non-metal or metalloid to those atoms.", "The remaining notes are on the crystal's structure and ground state.", "The gap in r²SCAN is typically 20 to 30% too narrow, by our tests."], "values": {"mean_charges_e": {"Ca": 1.63, "Al": 2.59, "Zr": 2.68, "B": 2.43, "O": -1.67}, "charges_of_unlike_sites_e": {"O1": -1.68, "O2": -1.7, "O3": -1.7, "O4": -1.62}, "mean_basin_volumes_Å3": {"Ca": 12.6, "Al": 3.2, "Zr": 9.3, "B": 1.5, "O": 12.6}}, "structure": {"cell": {"a": 8.723, "c": 8.463}, "sites": [["Ca", "2b", 0, 0, 0], ["Al", "6h", 0.005, 0.3371, 0.25], ["Al", "12i", 0.0182, 0.3614, 0.5782], ["Zr", "2c", "1/3", "2/3", 0.25], ["B", "2d", "2/3", "1/3", 0.25], ["O", "6h", 0.1098, 0.781, 0.25], ["O", "6h", 0.5525, 0.3987, 0.25], ["O", "12i", 0.1071, 0.8071, 0.5821], ["O", "12i", 0.118, 0.5229, 0.0927]], "relaxed_in": "r²SCAN", "starting_structure": "a calculated one from the Materials Project"}, "ground_state": {"method": "r²SCAN", "program": "our DFT code", "energy_above_hull_meV_per_atom": 0, "magnetic_order": "none"}, "notes_on_the_results": {"notes": ["The remaining notes are on the crystal's structure and ground state.", "The crystal's relaxation began in space group P6_3 with 60 atoms in the primitive cell, and ended within 0.03 Å of the higher symmetry of space group P6_3/m."]}, "run_times": {"this_property": ["Our DFT code, r²SCAN single point with Bader charges (60 atoms, 5×5×5 k-mesh): 20 s on 16 vCPUs (AMD EPYC)."]}}